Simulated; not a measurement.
{"title": "A matched pair for the selective deposition of Ru: Ru(EtCp)₂, with SiMe₂(NMe₂)₂ as the inhibitor, on oxidised Ru and on SiOCH", "precursor": "Ru(EtCp)₂ [bis(ethylcyclopentadienyl)ruthenium]", "inhibitor": "SiMe₂(NMe₂)₂ [bis(dimethylamino)dimethylsilane]", "co-reactant": "H₂ [hydrogen]", "series": ["Selective deposition: Ru(EtCp)₂ [bis(ethylcyclopentadienyl)ruthenium], after SiMe₂(NMe₂)₂ [bis(dimethylamino)dimethylsilane], on two surfaces. The first is each member in turn, and the second is methylated amorphous SiO₂ (a model of SiOCH), with 2.8 Si–CH₃ and 1.4 OH per nm²", "Selective deposition: Ru(EtCp)₂ [bis(ethylcyclopentadienyl)ruthenium], after each inhibitor, on two surfaces. The first is a disordered RuO₂ layer on Ru(0001), with 3.8 OH per nm² (a model of ruthenium's native oxide), and the second is methylated amorphous SiO₂ (a model of SiOCH), with 2.8 Si–CH₃ and 1.4 OH per nm²"], "method": "Plane-wave PAW DFT, on periodic slabs. Learned potentials quenched any glass and proposed the poses and paths, and r²SCAN+rVV10 refined the lowest, so it gives the structures, bond lengths and charges. The other functionals' energies are single points on those structures, with hybrids only where the slab has a gap. A lower pose or path may exist, and only a few sorts of first reaction were searched. On a layer those were up to three sorts at what is left of the surface, and one attack on the inhibitor.", "known_errors": "Such calculations failed our test of whether they predict a measured selectivity. A kinetic rule, which we fixed beforehand, turned their energies into a call of growth on one surface, on the other, or with no selectivity. It was right for 22 of 50 published cases (44%), where always saying “no selectivity” is right for 25. Of the 25 selective cases it got 6 and had 3 backwards, and it called 9 of the other 25 selective. Where all the functionals agreed it was right for 19 of 38. On 24 further cases it got 11, as does that same guess. This tests the slabs, the energies and that rule together, and says nothing of any one energy's accuracy. The simpler comparisons of rates that are given here weren't tested themselves, and neither they nor the methods' agreement should be read as a forecast of whether or where a film grows. Each surface is one small, ideal patch, which is taken to stay as it is. A rate is that of the most reactive site that was found, however scarce, so a face with few such sites can seem as reactive as one with many. Steps, grain boundaries, dirt, later reactions, the precursor's decomposition in the gas and the growth of nuclei are left out, so a ratio of first steps' rates isn't a film's selectivity. This method's transition states missed our check against measurements: r²SCAN+rVV10 put 18 of 19, mostly of small molecules on silicon and metals, lower against the gas than experiments do, and was off by 0.38 eV on average (76% of their mean size, or 3.7 decades in a rate at 250 °C), and rev-vdW-DF2 by 0.30 eV (59%). A second check judged r²SCAN+rVV10's mean errors by pass marks that we fixed beforehand. Its measurements are mostly of small molecules, and its desorptions mostly of weakly bound ones, near 200 K. The 55 free-energy barriers to desorption from metals were 22% off, mostly too high, which passes, but is no better than guessing one value for all (rev-vdW-DF2 was 30% off, mostly too low, and misses). Without Au and Ag r²SCAN+rVV10's error is 32%, which would miss. The 31 on bare oxides and graphite were 18% off, which passes (rev-vdW-DF2 was 29% off, and misses). The 20 prefactors of desorption were 1.5 decades off, mostly too high, which only just passes, but is no better than guessing one value for all. The 16 free-energy barriers to a first reaction on metals were 26% off, mostly too low, which misses (rev-vdW-DF2 was 26% off, mostly too low, and misses). The 14 free-energy barriers to a layer's decomposition on metals were 51% off, mostly too high, which misses, and is no better than guessing one value for all (rev-vdW-DF2 was 50% off, and misses). The worst was four times too high, in a perfect layer that left its fragments no free site, and 3 more layers gave no value. The 10 chances that a precursor reacts at a collision were 4.2 decades off, too high in 8, which misses, and is no better than guessing one value for all (rev-vdW-DF2 was 4.0 decades off, too high in 8, and misses). About half of those references are our estimates from the dose that saturates a face, whereas the calculation is for its best site. The 12 chances that H₂ or CH₄ reacts at a collision with a metal were 1.6 decades off, too high in 12, which passes (rev-vdW-DF2 was 1.0 decades off, too high in 10, and passes). The 43 full layers' densities were 27% off, which misses. On metals the outcome was right for 42 of 43 molecules that react on heating, and 18 of 27 that leave whole, which misses. Another 5 of its slowest cases hadn't ended. No rate was checked for a precursor of Mo, Ru or Hf, on a native oxide, or for any precursor on a layer. The SiOCH slab may not be in its lowest form. ", "definitions": "Energies are electronic ones, in eV, with no zero-point term. A binding energy, a top and a reaction energy count from the surface and the molecule apart, and are negative where they lie lower. A reaction's top is its highest saddle, or what stands in for one, and its products may lie higher still. Its barrier is that top above the whole molecule's bound state, as it's given. No barrier was searched between that state and the gas or a path's start, so the desorption barrier is taken as the binding's size. A reaction's values are those of the site where its path was followed, and its product may lie lower at another. A table of the fastest reaction's rates takes each method's own fastest at each temperature. But on a layer each reaction's way in from the gas was followed too, and gives the top where it's the harder step. A layer's loss counts from the intact layer, with any co-reactant apart. It's that of one of the better-held molecules, so a weaker one may go sooner, and the last ones later. A method that has no value for it is given r²SCAN+rVV10's in the fates. Those and the uptakes are a freshly dosed layer's, before any co-reactant. A star marks what is bound to the surface, and ·H a molecule or ligand that has taken up a hydrogen.", "rates": {"about": "Rates are by transition-state theory, from each named method's energies on r²SCAN+rVV10's structures, with a value for each temperature. The spread is the range of the methods' logarithms. rev-vdW-DF2 and optB88-vdW are close kin, so their agreement shows little. Gases are ideal, with their translation, rigid rotation, symmetry number and spin. Calculated vibrations are r²SCAN+rVV10's harmonic ones, of the whole molecule and of the surface's light atoms that it engages. A small imaginary one counts as real, and any under 50 cm⁻¹ is raised to that. Estimated vibrations come from a rule of ours, which turns a gas's rigid motions into soft vibrations and is fitted to calculated ones, so their prefactors are only typical ones. On 919 calculated states, most of them outside that fit, it misses the free energy's thermal part by 12% on average (about 13-fold in a rate at 280 °C), and by far more with bulky ligands, so it's shifted to match a like calculated state where there is one. For a bulky precursor that is bonded or reacting on an insulator's layer, that shift instead comes from fits of ours to how tightly its structure is held, made on about 4,000 calculated states. With each face left out in turn, they miss those states' thermal part by 5% on average (about threefold in a rate at 250 °C). They're less sure in the most crowded states, and at a top that is no saddle. On a conductor's layer the same fits are used, and are less sure, since they were made on insulators. They're corrected there by half of their mean miss on the clean face, for that precursor or else for others. Every site is taken to cover 0.2 nm², to match the calculated one, to ignore its neighbours and to trap each molecule that strikes it while it's empty. Desorption follows from that by detailed balance. “At once” marks a constant over kT/h, about 10¹³ s⁻¹, where this theory fails and no spread is given. A reaction's rate is how fast an unreacted site is converted for good, if that were its only reaction. A product can fall back until its by-product leaves, or until a further step uses it up, which is assumed to take a second. Only the time that a site spends unreacted is counted, so a rate can exceed that step's. A layer's group that leaves as a molecule counts as lost only once it's in the gas. The rate includes the wait for a molecule, so it can't exceed the collisions, and methods that all reach that limit may still differ on the barrier. Tunnelling, other conformers and a weakly bound molecule's free gliding are left out, so the spread isn't the whole error. These are single steps on an ideal face, and not rates of growth.", "celsius": [150, 250, 350], "pressures_Pa": {"precursor": 10, "inhibitor": 100, "co-reactant": 100}}, "surfaces": {"oxidised Ru": {"is": "a disordered RuO₂ layer on Ru(0001), with 3.8 OH per nm² (a model of ruthenium's native oxide)", "note": "This is one patch of 1.6 nm², whose sites differ from each other and from other patches', and it has many forms of much the same energy. Its thickness and oxygen content were set, and not calculated. In r²SCAN+rVV10 some of its Ru have weak moments, which weren't checked against a measurement.", "work_function_eV": {"r²SCAN+rVV10": 5.54}}, "SiOCH": {"is": "methylated amorphous SiO₂ (a model of SiOCH), with 2.8 Si–CH₃ and 1.4 OH per nm²", "note": "This is one patch of 1.5 nm² of one glass, whose sites differ from each other and from other patches'. It has strained small rings, and hollows about 5 Å deep. Its methyls are all on top, where a real low-k film also has them inside, and often pores.", "slab's_band_edges_from_the_vacuum_eV": {"r²SCAN+rVV10": {"highest_filled": -7.73, "lowest_empty": -1.43}, "HSE06-D3(BJ)": {"highest_filled": -8.57, "lowest_empty": -1.24}}}}, "precursor_on_the_clean_surfaces": {"SiOCH": {"cell": "1.45 nm², 109 atoms before the gas, 1×1 k-points and 540 eV", "whole_molecule": {"shortest_distances_Å": {"its C to the face's H": 2.1}, "bader_charge_of_the_bound_molecule_e": 0.03, "binding_energy_eV": {"r²SCAN+rVV10": -0.84, "rev-vdW-DF2": -0.77, "optB88-vdW": -1.1, "HSE06-D3(BJ)": -0.97, "ωB97M-V": -0.9, "spread": "0.33 eV (39%)"}, "vibrations": "calculated", "desorption": {"log10_prefactor_per_second_at_250_C": 17.3, "log10_rate_constant_per_second": {"r²SCAN+rVV10": [8.6, 10.3, 11.4], "rev-vdW-DF2": [9.3, 10.9, 11.9], "optB88-vdW": [5.5, 7.8, 9.3], "HSE06-D3(BJ)": [7.0, 9.0, 10.3], "ωB97M-V": [7.8, 9.6, 10.8], "spread": [3.8, 2.6]}}}, "fastest_reaction_by_r²SCAN+rVV10_at_250_C": {"equation": "O–H* + Ru(EtCp)₂ → O–Ru(EtCp)* + EtCpH", "doubts": ["Some of these results are doubtful; see the notes after them."], "sort": "exchange of its EtCp with the face's O–H", "lengths_at_its_top_Å": {"O–H, parting": 1.24, "H–C, forming": 1.35, "Ru–O, forming": 2.17}, "barrier_eV": {"r²SCAN+rVV10": 2.02, "rev-vdW-DF2": 1.98, "optB88-vdW": 1.91, "HSE06-D3(BJ)": 2.21, "ωB97M-V": 2.35, "spread": "0.44 eV (22%)"}, "top_eV": {"r²SCAN+rVV10": 1.18, "rev-vdW-DF2": 1.2, "optB88-vdW": 0.81, "HSE06-D3(BJ)": 1.24, "ωB97M-V": 1.44, "spread": "0.63 eV (53%)"}, "desorption_barrier_of_the_by_product_eV": {"r²SCAN+rVV10": 1.73, "rev-vdW-DF2": 1.62, "optB88-vdW": 1.71, "HSE06-D3(BJ)": 1.57, "ωB97M-V": 1.57, "spread": "0.16 eV (9%)"}, "vibrations": "calculated", "log10_prefactor_per_second_at_250_C": 12.2, "notes_on_the_results": {"doubts": ["A stretch of its way has no located saddle, and a higher one may lie there."]}}, "log10_rate_of_the_fastest_reaction_per_site_per_second": {"r²SCAN+rVV10": [-18.6, -14.5, -11.5], "rev-vdW-DF2": [-17.8, -13.6, -10.9], "optB88-vdW": [-13.9, -10.6, -8.3], "HSE06-D3(BJ)": [-18.7, -14.3, -11.4], "ωB97M-V": [-19.5, -15.1, -12.5], "spread": [5.6, 4.5, 4.2]}}}, "inhibitor_on_the_clean_surfaces": {"oxidised Ru": {"doubts": ["Some of these results are doubtful; see the notes after them."], "whole_molecule": {"shortest_distances_Å": {"its N to the face's Ru": 2.15}, "its_most_stretched_bond": "Si–N, by 6%", "bader_charge_of_the_bound_molecule_e": 0.52, "binding_energy_eV": {"r²SCAN+rVV10": -2.01, "rev-vdW-DF2": -1.44, "optB88-vdW": -1.67, "spread": "0.57 eV (28%)"}, "vibrations": "calculated", "desorption": {"log10_prefactor_per_second_at_250_C": 21.7, "log10_rate_constant_per_second": {"r²SCAN+rVV10": [0.0, 4.2, 7.0], "rev-vdW-DF2": [6.7, 9.6, 11.5], "optB88-vdW": [4.0, 7.4, 9.7], "spread": [6.7, 5.4, 4.5]}}}, "fastest_reaction_by_r²SCAN+rVV10_at_250_C": {"equation": "O–H* + SiMe₂(NMe₂)₂ → O–SiMe₂(NMe₂)* + HNMe₂", "sort": "exchange of its NMe₂ with the face's O–H", "lengths_at_its_top_Å": {"O–H, parting": 2.16, "H–N, forming": 1.03, "Si–O, forming": 2.25}, "barrier_eV": {"r²SCAN+rVV10": 0.9, "rev-vdW-DF2": 0.72, "optB88-vdW": 0.58, "spread": "0.32 eV (36%)"}, "vibrations": "calculated and estimated", "log10_prefactor_per_second_at_250_C": 15.8}, "log10_rate_of_the_fastest_reaction_per_site_per_second": {"r²SCAN+rVV10": [5.3, 5.2], "rev-vdW-DF2": [5.1, 4.2, 3.4], "optB88-vdW": [5.3, 5.3, 5.2]}, "other_reactions": [{"equation": "SiMe₂(NMe₂)₂ → SiC₆H₁₈N₂(H)*, with what it took from the face in brackets", "r²SCAN+rVV10": {"reaction_energy_eV": -1.72}, "notes_on_the_results": {"doubts": ["No barrier was found.", "At 250 °C its product mostly falls back."]}}, {"equation": "SiMe₂(NMe₂)₂ → SiMe₂(NMe₂)* + NMe₂*", "doubts": ["Some of these results are doubtful; see the notes after them."], "r²SCAN+rVV10": {"reaction_energy_eV": -2.29}, "notes_on_the_results": {"doubts": ["Its reaction energy is that of a lower form of the product, to which no way was calculated."]}}], "notes_on_the_results": {"doubts": ["The face has rearranged under the bound molecule, in that 1 of its Ru–O bonds parted. The binding includes that, and no barrier to it was searched for.", "In r²SCAN+rVV10 the sizes of the face's moments grow by 4 μB in all under the bound molecule, and the binding includes that change."]}}, "SiOCH": {"cell": "1.45 nm², 109 atoms before the gas, 1×1 k-points and 540 eV", "whole_molecule": {"shortest_distances_Å": {"its N to the face's H": 1.6}, "bader_charge_of_the_bound_molecule_e": 0.1, "binding_energy_eV": {"r²SCAN+rVV10": -0.92, "rev-vdW-DF2": -0.86, "optB88-vdW": -1.1, "HSE06-D3(BJ)": -0.95, "ωB97M-V": -0.9, "spread": "0.24 eV (26%)"}, "vibrations": "calculated", "desorption": {"log10_prefactor_per_second_at_250_C": 18.3, "log10_rate_constant_per_second": {"r²SCAN+rVV10": [8.5, 10.4, 11.6], "rev-vdW-DF2": [9.1, 10.8, 12.0], "optB88-vdW": [6.3, 8.6, 10.1], "HSE06-D3(BJ)": [8.0, 10.0, 11.3], "ωB97M-V": [8.6, 10.5, 11.7], "spread": [2.8, 2.2, 1.9]}}}, "fastest_reaction_by_r²SCAN+rVV10_at_250_C": {"equation": "O–H* + SiMe₂(NMe₂)₂ → O–SiMe₂(NMe₂)* + HNMe₂", "sort": "exchange of its NMe₂ with the face's O–H", "lengths_at_its_top_Å": {"O–H, parting": 1.72, "H–N, forming": 1.04, "Si–O, forming": 2.26}, "barrier_eV": {"r²SCAN+rVV10": 0.56, "rev-vdW-DF2": 0.56, "optB88-vdW": 0.52, "HSE06-D3(BJ)": 0.6, "ωB97M-V": 0.48, "spread": "0.12 eV (21%)"}, "vibrations": "calculated", "log10_prefactor_per_second_at_250_C": 11.1}, "log10_rate_of_the_fastest_reaction_per_site_per_second": {"r²SCAN+rVV10": [0.3, -0.2, -0.5], "rev-vdW-DF2": [-0.3, -0.6, -0.9], "optB88-vdW": [2.9, 2.0, 1.3], "HSE06-D3(BJ)": [0.3, -0.2, -0.5], "ωB97M-V": [1.1, 0.5, 0.1], "spread": [3.2, 2.6, 2.2]}}}, "inhibitor_layers": {"oxidised Ru": {"form": "a layer of SiC₄H₁₂N from SiMe₂(NMe₂)₂, held by Si–O bonds, in place of some of the face's H (SiMe₂(NMe₂)₂ + H* → SiC₄H₁₂N* + C₂H₇N)", "doubts": ["Some of these results are doubtful; see the notes after them."], "molecules_in_the_cell": 3, "molecules_per_nm2": 1.9, "height_Å": 3.3, "bonds_to_the_face": {"Si–O": {"for_each_molecule": 1.0, "mean_Å": 1.67}, "N–Ru": {"for_each_molecule": 0.3, "mean_Å": 2.15}}, "share_of_the_face_hidden_from_above": 0.8, "widest_opening_from_above_Å": 2.9, "widest_opening_with_one_missing_Å": 7.0, "face's_protons_left_in_the_cell": {"O–H": 3}, "energy_of_adding_the_first_eV": {"r²SCAN+rVV10": -1.59, "rev-vdW-DF2": -1.2, "optB88-vdW": -1.38, "spread": "0.39 eV (25%)"}, "loss_by_heat": {"equation": "C₄H₁₂NOSi* + H* → C₄H₁₃NOSi", "doubts": ["Some of these results are doubtful; see the notes after them."], "top_eV": {"r²SCAN+rVV10": 0.35, "rev-vdW-DF2": 0.41, "optB88-vdW": 0.46, "spread": "0.11 eV (31%)"}, "note": "In r²SCAN+rVV10 its top is crossed far faster than this, and the rate is set by the escape of what leaves.", "reaction_energy_with_the_by_product_adsorbed_eV": {"r²SCAN+rVV10": 0.22, "rev-vdW-DF2": 0.31, "optB88-vdW": 0.34, "spread": "0.12 eV (55%)"}, "reaction_energy_with_the_by_product_in_the_gas_eV": {"r²SCAN+rVV10": 2.23, "rev-vdW-DF2": 1.77, "optB88-vdW": 2.11, "spread": "0.46 eV (21%)"}, "vibrations": "calculated", "log10_rate_per_molecule_per_second": {"r²SCAN+rVV10": [-5.4, -0.6, 2.7], "rev-vdW-DF2": [0.1, 3.9, 6.5], "optB88-vdW": [-4.0, 0.6]}, "notes_on_the_results": {"doubts": ["The layer is crowded, in that its weakest molecule gains 0.4 eV less than a lone one in r²SCAN+rVV10. Any one molecule's loss can relieve that, so a fast loss may only thin the layer."]}}, "loss_by_H₂": {"equation": "C₄H₁₂NOSi* + H₂ → C₄H₁₃NOSi + H*", "doubts": ["Some of these results are doubtful; see the notes after them."], "top_eV": {"r²SCAN+rVV10": 0.21, "rev-vdW-DF2": 0.22, "optB88-vdW": 0.21, "spread": "0.01 eV (5%)"}, "reaction_energy_with_the_by_product_in_the_gas_eV": {"r²SCAN+rVV10": 0.96, "rev-vdW-DF2": 0.77, "optB88-vdW": 1.12, "spread": "0.35 eV (36%)"}, "vibrations": "calculated", "log10_rate_per_molecule_per_second": {"r²SCAN+rVV10": [-1.7, 0.6, 1.9], "rev-vdW-DF2": [0.5, 1.7, 2.2], "optB88-vdW": [-1.0, 0.7]}, "notes_on_the_results": {"doubts": ["Bonds changed as its surface was relaxed, so that may differ from its description.", "The layer is crowded, in that its weakest molecule gains 0.4 eV less than a lone one in r²SCAN+rVV10. Any one molecule's loss can relieve that, so a fast loss may only thin the layer."]}}, "notes_on_the_results": {"doubts": ["The program warned of the cell with 2 molecules (lower energy magnetic state).", "The program warned of the cell with 3 molecules (unconfirmed state)."]}}, "SiOCH": {"form": "a layer of SiC₄H₁₂N from SiMe₂(NMe₂)₂, held by Si–O bonds, in place of some of the face's H (SiMe₂(NMe₂)₂ + H* → SiC₄H₁₂N* + C₂H₇N)", "doubts": ["Some of these results are doubtful; see the notes after them."], "molecules_in_the_cell": 1, "molecules_per_nm2": 0.7, "height_Å": 3.2, "bonds_to_the_face": {"Si–O": {"for_each_molecule": 1.0, "mean_Å": 1.64}}, "share_of_the_face_hidden_from_above": 0.26, "widest_opening_from_above_Å": 9.1, "face's_protons_left_in_the_cell": {"O–H": 1}, "energy_of_adding_the_first_eV": {"r²SCAN+rVV10": -1.12, "rev-vdW-DF2": -1.04, "optB88-vdW": -1.25, "HSE06-D3(BJ)": -1.21, "ωB97M-V": -1.17, "spread": "0.21 eV (19%)"}, "loss_by_H₂": {"equation": "C₄H₁₂NSi* + H₂ → C₄H₁₃NSi + H*", "top_eV": {"r²SCAN+rVV10": 2.5, "rev-vdW-DF2": 2.39, "optB88-vdW": 2.48, "HSE06-D3(BJ)": 2.52, "ωB97M-V": 2.64, "spread": "0.25 eV (10%)"}, "reaction_energy_with_the_by_product_in_the_gas_eV": {"r²SCAN+rVV10": 1.63, "rev-vdW-DF2": 1.53, "optB88-vdW": 1.8, "HSE06-D3(BJ)": 1.63, "ωB97M-V": 1.66, "spread": "0.27 eV (17%)"}, "vibrations": "calculated", "log10_rate_per_molecule_per_second": {"r²SCAN+rVV10": [-27.3, -21.5, -17.5], "rev-vdW-DF2": [-25.9, -20.4, -16.6], "optB88-vdW": [-27.0, -21.2, -17.3], "HSE06-D3(BJ)": [-27.5, -21.6, -17.6], "ωB97M-V": [-28.9, -22.8, -18.6], "spread": [3.0, 2.4, 2.0]}}, "notes_on_the_results": {"doubts": ["The layer that we call full hides 26% of the face, not counting the face's own groups, and has an opening 9.1 Å wide. One more molecule can be added, and only our criterion on its energy stops the layer there."]}}}, "precursor_on_a_full_layer": {"SiOCH": {"cell": "1.45 nm², with 126 atoms in the slab and its layer, 1×1 k-points and a cutoff of 540 eV", "whole_molecule": {"shortest_distances_Å": {"its H to the face's O": 2.52}, "height_of_its_Ru_above_the_undisturbed_layer's_highest_heavy_atom_Å": 0.2, "bader_charge_of_the_bound_molecule_e": 0.01, "binding_energy_eV": {"r²SCAN+rVV10": -0.76, "rev-vdW-DF2": -0.7, "optB88-vdW": -1.03, "HSE06-D3(BJ)": -0.87, "ωB97M-V": -0.88, "spread": "0.33 eV (43%)"}, "vibrations": "estimated", "desorption": {"log10_prefactor_per_second_at_250_C": 18.2, "log10_rate_constant_per_second": {"r²SCAN+rVV10": [10.5, 12.0, 13.0], "rev-vdW-DF2": [11.2, 12.6, "at once"], "optB88-vdW": [7.3, 9.4, 10.8], "HSE06-D3(BJ)": [9.2, 11.0, 12.1], "ωB97M-V": [9.1, 10.9, 12.0], "spread": [3.9, 3.2, null]}}}, "fastest_reaction_by_r²SCAN+rVV10_at_250_C": {"equation": "O–H* + Ru(EtCp)₂ → O–Ru(EtCp)* + EtCpH", "doubts": ["Some of these results are doubtful; see the notes after them."], "sort": "exchange of its EtCp with the face's O–H", "lengths_at_its_top_Å": {"O–H, parting": 1.25, "H–C, forming": 1.35, "Ru–O, forming": 2.15}, "barrier_eV": {"r²SCAN+rVV10": 2.47, "rev-vdW-DF2": 2.41, "optB88-vdW": 2.28, "HSE06-D3(BJ)": 2.67, "ωB97M-V": 2.81, "spread": "0.53 eV (21%)"}, "top_eV": {"r²SCAN+rVV10": 1.71, "rev-vdW-DF2": 1.7, "optB88-vdW": 1.25, "HSE06-D3(BJ)": 1.8, "ωB97M-V": 1.93, "spread": "0.68 eV (40%)"}, "reaction_energy_with_the_by_product_in_the_gas_eV": {"r²SCAN+rVV10": 2.4, "rev-vdW-DF2": 2.39, "optB88-vdW": 2.01, "HSE06-D3(BJ)": 2.4, "ωB97M-V": 2.39, "spread": "0.39 eV (16%)"}, "desorption_barrier_of_the_by_product_eV": {"r²SCAN+rVV10": 1.46, "rev-vdW-DF2": 1.44, "optB88-vdW": 1.54, "HSE06-D3(BJ)": 1.3, "ωB97M-V": 1.3, "spread": "0.24 eV (16%)"}, "vibrations": "estimated", "log10_prefactor_per_second_at_250_C": 13.1, "notes_on_the_results": {"doubts": ["Its saddle wasn't followed down to the reactants and the products."]}}, "log10_rate_of_the_fastest_reaction_per_site_per_second": {"r²SCAN+rVV10": [-23.9, -18.6, -15.1], "rev-vdW-DF2": [-23.9, -18.5, -15.1], "optB88-vdW": [-19.3, -14.8, -11.8], "HSE06-D3(BJ)": [-23.9, -18.7, -15.6], "ωB97M-V": [-24.1, -19.5, -16.5], "spread": [4.8]}}}, "precursor_on_a_layer_with_one_molecule_missing": {"oxidised Ru": {"note": "These take the layer as given, though r²SCAN+rVV10 doesn't show it to stay at 350 °C.", "not_searched": ["No further reaction was searched, since in the learned potential the precursor reacts freely with the face itself."], "whole_molecule": {"shortest_distances_Å": {"its C to the face's H": 2.48}, "height_of_its_Ru_above_the_undisturbed_layer's_highest_heavy_atom_Å": 1.1, "bader_charge_of_the_bound_molecule_e": 0.12, "binding_energy_eV": {"r²SCAN+rVV10": -0.87, "rev-vdW-DF2": -0.84, "optB88-vdW": -1.19, "spread": "0.35 eV (40%)"}, "vibrations": "estimated", "desorption": {"log10_prefactor_per_second_at_250_C": 18.2, "log10_rate_constant_per_second": {"r²SCAN+rVV10": [9.2, 11.0, 12.1], "rev-vdW-DF2": [9.6, 11.3, 12.4], "optB88-vdW": [5.4, 7.9, 9.6], "spread": [4.2, 3.4, 2.8]}}}, "fastest_reaction_by_r²SCAN+rVV10_at_250_C": {"equation": "O–H* + Ru(EtCp)₂ → O–Ru(EtCp)* + EtCpH", "doubts": ["Some of these results are doubtful; see the notes after them."], "sort": "exchange of its EtCp with the face's O–H", "lengths_at_its_top_Å": {"O–H, parting": 1.24, "H–C, forming": 1.33, "Ru–O, forming": 2.01}, "barrier_eV": {"r²SCAN+rVV10": 1.49, "rev-vdW-DF2": 1.71, "optB88-vdW": 1.57, "spread": "0.22 eV (15%)"}, "top_eV": {"r²SCAN+rVV10": 0.63, "rev-vdW-DF2": 0.87, "optB88-vdW": 0.38, "spread": "0.49 eV (78%)"}, "reaction_energy_with_the_by_product_in_the_gas_eV": {"r²SCAN+rVV10": 0.43, "rev-vdW-DF2": 0.49, "optB88-vdW": 0.24, "spread": "0.25 eV (58%)"}, "desorption_barrier_of_the_by_product_eV": "The products lie under 0.1 eV higher apart than where the path ended, which may be a strained state.", "vibrations": "estimated", "log10_prefactor_per_second_at_250_C": 12.8, "notes_on_the_results": {"doubts": ["Other bonds changed too, or an inhibitor was pushed up, and the energies include that."]}}, "log10_rate_of_the_fastest_reaction_per_site_per_second": {"r²SCAN+rVV10": [-8.5, -7.2, -6.3], "rev-vdW-DF2": [-11.4, -9.5, -8.2], "optB88-vdW": [-5.6, -4.8, -4.2], "spread": [5.8, 4.0]}}, "SiOCH": "The cell holds one molecule, so this is the clean surface."}, "comparison": {"about": "These are calculated steps on ideal slabs, and no forecast of whether or where a film grows, even where the methods agree. A rule that we built on such steps called 22 of 50 published cases of selective deposition rightly (44%), where always saying “no selectivity” gets 25. What follows comes from the same states as the rates above. The precursor's uptake is how often an empty site gains it for at least a second. Where the bound molecule stays that long, every collision is assumed to count, less any that a calculated saddle before that state turns back. Otherwise it's the collisions times the chance of its likeliest reaction that leaves its central atom there. It has a range where a product can fall back or carry that atom off, or where the whole molecule, if it ignored its neighbours, would fill most sites but leaves within a second, as the further step that uses that state up takes a second or no time. Where r²SCAN+rVV10 has a by-product leave within that second, its calculated exit is the further step, and gives no range. By our own criterion the inhibitor stays where a lone molecule takes the layer's form within 100 s at 100 Pa, and then can't return to the gas within a second. A form that loses an H to a metal, or an acidic one to a bare metallic nitride's N or a metal's adsorbed O (whose hop to the metal is assumed), stays instead unless it's over 0.2 eV uphill in free energy, with that H adsorbed or gone as H₂ at 0.1 Pa, and always where we lack the H's energy. The layer is then taken to be complete, unless heat removes one of its molecules, or takes one over the top of a scission on a metal (other than a β hydrogen's), within a second, which may only thin it, and the precursor then has no rate. Nor has it where a form that wouldn't last crosses such a top, or loses one of two fragments other than H, sooner than it returns to the gas. Otherwise, where no form stays the surface is taken to be clean, though a few molecules may still break there, and where only another form does, whose layer wasn't calculated, the precursor has no rate. A layer is full by our own cut-off on what a further molecule gains, and a missing molecule's site is as it was before the inhibitor came. Further bonds, cross-links and reactions of a molecule's leftover ligands are left out, and only a few sorts of loss were searched. A form that has given off a by-product is assumed not to return, though on a hydroxylated oxide it might, by taking a neighbouring OH's proton.", "the_inhibitor's_fate": {"oxidised Ru": {"r²SCAN+rVV10": ["stays", "stays", "thins or decomposes"], "rev-vdW-DF2": ["thins or decomposes", "thins or decomposes", "thins or decomposes"], "optB88-vdW": ["stays", "thins or decomposes", "thins or decomposes"]}, "SiOCH": {"note": "These leave out its decomposition, which has no calculated rate.", "r²SCAN+rVV10": ["stays", "stays", "stays"], "rev-vdW-DF2": ["stays", "stays", "stays"], "optB88-vdW": ["stays", "stays", "stays"], "HSE06-D3(BJ)": ["stays", "stays", "stays"], "ωB97M-V": ["stays", "stays", "stays"]}}, "log10_of_the_precursor's_uptake_on_oxidised Ru_over_that_on_SiOCH": {"without the inhibitor": {"r²SCAN+rVV10": ["18.7 to 22.7", 17.6, "12.0 to 14.4"], "rev-vdW-DF2": ["16.8 to 19.8", "13.3 to 15.1", "8.3 to 12.0"], "optB88-vdW": ["14.4 to 18.1", 13.7, "8.6 to 11.9"], "spread": [4.6, 4.3]}}, "at_250_C": {"the inhibitor": "By r²SCAN+rVV10, on oxidised Ru the inhibitor stays, and on SiOCH it stays. On oxidised Ru heat removes a better-held molecule of the layer in about 10^1 s (C₄H₁₂NOSi* + H* → C₄H₁₃NOSi, +2.2 eV), which may only thin it, as it's crowded. What that leaves can differ from the calculated gap. On oxidised Ru H₂ removes a better-held molecule of the layer in very roughly 10^-1 s (C₄H₁₂NOSi* + H₂ → C₄H₁₃NOSi + H*, +1.0 eV), which may only thin it, as it's crowded. What that leaves can differ from the calculated gap. On oxidised Ru one more molecule would still lower the free energy, by about 0.2 eV, so a real layer may be denser, and may block better. On oxidised Ru each of its molecules keeps a reactive group on its Si, whose further reactions are left out. On SiOCH one more molecule would still lower the free energy, by about 0.5 eV, so a real layer may be denser, and may block better. On SiOCH the layer that we call full hides only 26% of the face, not counting any groups of the face's own. On SiOCH each of its molecules keeps a reactive group on its Si, whose further reactions are left out. On SiOCH no rate is given for the layer's loss by heat. By rev-vdW-DF2 and optB88-vdW, on oxidised Ru it thins or decomposes.", "without the inhibitor": "By r²SCAN+rVV10, on oxidised Ru the precursor is taken up by reacting (Ru(EtCp)₂ → C₁₄H₁₇Ru* + H*, by C–H scission), at very roughly 10^3 s⁻¹. On oxidised Ru the top is approximate, so the rate is rough. On SiOCH the precursor is taken up by reacting (O–H* + Ru(EtCp)₂ → O–Ru(EtCp)* + EtCpH), at under 10^-10 s⁻¹. On SiOCH part of that reaction's way has no calculated top, so the rate may be too high. Its calculated uptake is at least tenfold faster on oxidised Ru by all 3 methods."}}}